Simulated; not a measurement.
{"formula": "NaHIBr", "space_group": "Cm", "property": "band gap", "method": {"name": "HSE06, without phonons or spin–orbit coupling, but for the values that name the coupling", "program": "dft"}, "notes": ["The change that spin–orbit coupling makes to the gap is from HSE06 made self-consistent with it.", "Coordinates of k are in the reciprocal axes of the conventional cell."], "caution": "The crystal's structure or ground state is in some doubt; see the notes after the results.", "structure": {"cell": {"a": 7.329, "b": 4.788, "c": 7.483, "beta": 122.49}, "sites": [["Na", "2a", 0, 0, 0], ["H", "2a", 0.492, 0, 0.4588], ["I", "2a", 0.4875, 0, 0.7111], ["Br", "2a", 0.4767, 0, 0.2247]], "relaxed_in": "r²SCAN+rVV10", "starting_structure": "a calculated one from the Alexandria database"}, "values": {"band_gap_eV": 4.73, "gap_type": "indirect", "valence_top_at": "Γ", "conduction_bottom_at": "zone-boundary point k = (1, 0, −1)", "least_direct_gap_eV": 4.77, "least_direct_gap_at": "Γ", "band_gap_with_spin_orbit_eV": 4.46, "least_direct_gap_with_spin_orbit_eV": 4.5}, "ground_state": {"method": "r²SCAN+rVV10", "program": "dft", "energy_above_hull_meV_per_atom": 68, "band_gap_eV": 4.2, "band_gap_with_spin_orbit_eV": 3.92, "magnetic_order": "none"}, "notes_on_the_results": {"notes": ["The remaining notes are on the crystal's structure and ground state.", "The crystal's relaxation moved far from the starting structure."], "on_the_method": {"known_error": "In our tests on ten ionic halides to which it gave 4 to 6 eV, HSE06 was 1.1 to 2.6 eV narrower than the measured band gap."}}, "run_times": {"this_property": ["HSE06 single point with band energies, 2 runs (4 atoms): 7 s (45 k-points, bands at 3 k-points) and 10 s (63 k-points, bands at 8 k-points) on 16 vCPUs (Intel Xeon).", "HSE06+SOC single point with band energies (4 atoms, 45 k-points, bands at 3 k-points): 58 s on 16 vCPUs (Intel Xeon).", "Together these used 20 vCPU-minutes."]}}